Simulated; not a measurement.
{"material": "Pt on BAs(110)", "family": "semiconductors under one contact", "design": {"semiconductor": "BAs", "face": "(110)", "contact": "Pt"}, "name": "Pt on BAs(110)", "semiconductor": "BAs", "semiconductor_face": "(110)", "contact": "Pt", "contact_structure": "fcc", "contact_space_group": "Fm-3m", "spin": "none, so any magnetic order is left out", "terminating_element": null, "segregated_element": null, "method": "Periodic cells of alternating semiconductor and contact, each with two interfaces and its own orientation of the contact, which takes the strain. The learned potential PET-MAD chose each cell's endings and arrangement. Our DFT code then relaxed all but the semiconductor's middle in r²SCAN (PAW, 480 eV). A barrier joins r²SCAN's Fermi level to the bulk's HSE06 band edges through the electrostatic potential in that middle, with spin–orbit coupling in the valence edge. It and the interface energy are means of the cell's two interfaces. The interface energy is against the bulk semiconductor and the strained contact, whose strain energy is the learned potential's, at the chemical potentials given, which are in the middle of any range that is left free, and against the pure element for any added atoms. That with no reservoir has each cell at the potentials that favour it least, of those that the two crystals allow. A relaxation has settled once its forces are under 0.12 eV/Å and the next step promises under 0.03 eV, or once they are under 0.35 eV/Å and two steps have gained under 0.03 eV.", "check_against_measurements": {"summary": "The calculated electron barriers were compared with 84 published values, for cleanly laid metals and a few silicides on 16 semiconductors, and their difference between two semiconductors under one contact was 0.42 eV off (root mean square), or 0.38 eV without two partly finished cases. Diamond, SiC, GaN and ZnO were then set aside, as their barriers had been 0.6 to 1.2 eV off in separate checks of changing the contact, and on the other eleven it was 0.30 eV off, against 0.58 eV for predicting none, with barriers that were 0.16 eV too low on average, and nearly 0.4 eV on ZnS, ZnTe and CdTe. The difference between two contacts on one III–V crystal was worse than predicting none, and so was that between two nitrides or other such compounds on Si or Ge. On Ge, counting a later comparison, six of the seven contacts that were calculated under 0.35 eV measure 0.49 to 0.60. The ordered alloys, InAs, GaSb, AlSb, AlP, BP, BAs, BeTe, CdSe, the polar faces of CdS, compound contacts on any of these but Si and Ge, hole barriers, interface energies and the effect of changing the face are unchecked.", "properties": {"electron barrier": {"bar": "missed, with an error in a change of 0.42 eV, against a bar of 0.40 and 1.50 for predicting no change, once two partly finished cases are counted", "least_change_taken_as_resolved": "0.45 eV"}}, "failed": {"a barrier's change between two contacts on one III–V crystal": "an error in a change of 0.22 eV, against a bar of 0.40 and 0.17 for predicting no change", "a barrier's change between two nitrides or other such compounds on Si or Ge": "an error in a change of 0.36 eV, against a bar of 0.40 and 0.26 for predicting no change"}}, "notes": ["arsenic's chemical potential is against its layers as r²SCAN relaxed them, which lie much further apart than in grey arsenic", "every interface is clean and at 0 K; the search lets the outer 3 to 4 Å of each crystal mix, which for a reactive metal can take up most or all of the contact, as that may be only 11 Å thick", "the search is short and can miss the lowest arrangement, and the barriers have no image lowering or band bending", "the k-mesh is shifted to leave out the zone's centre, so states at a band's very edge aren't sampled; a negative barrier means that the Fermi level lies in the band, and its size is rough", "VASP supplied the band edges' small steps from the k-mesh to the true extrema, and the spin–orbit shift"], "caution": "Some of these results are doubtful; see the notes after them.", "electron_barrier_eV": 1.37, "hole_barrier_eV": 0.39, "hse06_band_gap_eV": 1.76, "interface_energy_J_per_m2": -0.07, "interface_energy_with_no_reservoir_J_per_m2": -0.05, "values_are": "means over the cells", "cells_without_a_result": 0, "barrier_standard_error_eV": 0.07, "barrier_standard_error_is": "from the 0.14 eV by which such a contact's cells usually scatter", "chemical_potentials_against_the_elements_eV": {"B": -0.1, "As": -0.1, "Pt": 0.0}, "cells": [{"contact_face": "(110)", "contact_strains_percent": [-0.8, -0.8], "area_angstrom2": 64.8, "formula": "As57B54Pt54", "electron_barrier_eV": 1.48, "hole_barrier_eV": 0.28, "interface_energy_J_per_m2": -0.02, "rough_electron_barriers_at_the_semiconductors_upper_and_lower_faces_from_the_field_in_its_middle_eV": [1.39, 1.57], "k_mesh": [4, 4, 1], "largest_force_eV_per_angstrom": 0.056, "relaxation_settled": true, "thickest_mixed_layer_angstrom": 4.1, "contact_atoms": 54, "contact_atoms_over_3.6_angstrom_from_the_semiconductors": 15, "structure_from_the_learned_potential": {"lattice_angstrom": [[6.769, 4.786, 0.0], [-6.769, 4.786, 0.0], [2.57, 2.52, 37.175]], "species": ["Pt", "Pt", "Pt", "Pt", "Pt", "Pt", "As", "Pt", "Pt", "Pt", "B", "Pt", "Pt", "Pt", "Pt", "Pt", "B", "Pt", "As", "Pt", "Pt", "As", "As", "B", "Pt", "As", "B", "As", "B", "B", "As", "As", "B", "B", "As", "As", "B", "As", "B", "As", "As", "B", "B", "B", "As", "B", "As", "B", "As", "B", "As", "B", "As", "B", "As", "B", "As", "B", "As", "B", "As", "B", "As", "B", "As", "B", "As", "B", "As", "B", "As", "B", "As", "B", "As", "B", "As", "B", "As", "B", "As", "B", "As", "B", "As", "B", "As", "B", "As", "B", "As", "B", "As", "B", "As", "B", "As", "B", "As", "B", "As", "B", "As", "B", "As", "As", "B", "As", "B", "As", "As", "B", "B", "B", "As", "B", "As", "B", "B", "B", "As", "As", "As", "As", "As", "As", "Pt", "Pt", "Pt", "Pt", "Pt", "Pt", "Pt", "Pt", "B", "As", "Pt", "Pt", "B", "Pt", "Pt", "Pt", "Pt", "Pt", "Pt", "Pt", "Pt", "Pt", "Pt", "Pt", "Pt", "Pt", "Pt", "Pt", "Pt", "Pt", "Pt", "Pt", "Pt", "Pt", "Pt", "Pt", "Pt", "Pt", "Pt"], "cartesian_positions_angstrom": [[2.242, 7.651, -15.174], [2.378, 3.036, -15.14], [0.213, 4.661, -15.143], [0.003, 9.349, -15.155], [4.528, 6.126, -15.056], [-2.203, 6.145, -15.075], [-1.86, 3.756, -14.256], [0.025, 2.299, -13.726], [4.528, 3.789, -13.631], [2.22, 5.366, -13.349], [1.277, 8.505, -13.536], [-4.439, 5.566, -13.681], [-0.072, 6.918, -13.51], [-3.555, 3.283, -12.633], [2.486, 2.925, -12.096], [0.025, 0.013, -12.21], [0.708, 1.879, -11.815], [-2.07, 5.878, -11.785], [0.386, 5.287, -11.581], [4.393, 5.84, -11.579], [1.911, 6.983, -10.595], [-2.929, 3.915, -10.313], [3.668, 3.888, -10.26], [-1.671, 7.145, -10.172], [0.553, 3.197, -10.14], [-0.015, 8.394, -10.141], [-1.486, 2.429, -10.11], [1.599, 1.324, -8.546], [-3.4, 4.916, -8.517], [0.016, 4.675, -8.473], [-1.646, 5.995, -8.453], [1.682, 5.915, -8.436], [0.01, 0.01, -8.428], [3.403, 4.809, -8.416], [-1.67, 1.234, -8.428], [-3.399, 3.622, -6.836], [1.694, 7.193, -6.782], [3.397, 3.562, -6.777], [1.683, 2.382, -6.763], [0.011, 8.383, -6.76], [0.0, 3.588, -6.739], [-1.66, 7.174, -6.752], [-1.694, 2.419, -6.742], [-3.39, 4.785, -5.094], [1.699, 5.988, -5.085], [0.001, 0.007, -5.071], [-1.689, 5.98, -5.072], [0.003, 4.793, -5.064], [-1.701, 1.204, -5.075], [3.386, 4.778, -5.083], [-5.074, 5.985, -5.075], [-1.692, 7.18, -3.384], [-3.384, 3.59, -3.384], [1.692, 2.393, -3.384], [0.0, 8.376, -3.384], [1.692, 7.18, -3.384], [0.0, 3.59, -3.384], [-1.692, 2.393, -3.384], [3.384, 3.59, -3.384], [-6.769, 4.786, -1.692], [-1.692, 5.983, -1.692], [3.384, 4.786, -1.692], [-5.077, 5.983, -1.692], [-3.384, 4.786, -1.692], [1.692, 5.983, -1.692], [0.0, 4.786, -1.692], [-1.692, 1.197, -1.692], [1.692, 2.393, 0.0], [0.0, 8.376, 0.0], [-1.692, 2.393, 0.0], [3.384, 3.59, 0.0], [-1.692, 7.18, 0.0], [-3.384, 3.59, 0.0], [1.692, 7.18, 0.0], [0.0, 3.59, 0.0], [3.384, 4.786, 1.692], [-5.077, 5.983, 1.692], [0.0, 4.786, 1.692], [-1.692, 1.197, 1.692], [-6.769, 4.786, 1.692], [-1.692, 5.983, 1.692], [-3.384, 4.786, 1.692], [1.692, 5.983, 1.692], [-1.692, 2.393, 3.384], [3.384, 3.59, 3.384], [1.692, 7.18, 3.384], [0.0, 3.59, 3.384], [1.692, 2.393, 3.384], [0.0, 8.376, 3.384], [-1.692, 7.18, 3.384], [-3.384, 3.59, 3.384], [0.0, 4.782, 5.08], [-1.694, 1.197, 5.077], [-3.385, 4.787, 5.076], [1.69, 5.983, 5.065], [3.382, 4.785, 5.069], [-5.078, 5.984, 5.085], [-0.003, 0.0, 5.08], [-1.69, 5.982, 5.076], [1.684, 7.183, 6.742], [3.384, 3.583, 6.757], [-1.69, 7.177, 6.765], [-0.004, 8.384, 6.778], [-1.696, 2.396, 6.768], [-3.389, 3.593, 6.768], [-0.003, 3.58, 6.779], [1.69, 2.383, 6.793], [1.68, 5.965, 8.403], [3.389, 4.818, 8.409], [-1.692, 5.972, 8.459], [-1.697, 1.203, 8.462], [-0.009, 4.788, 8.462], [-0.008, 0.01, 8.483], [-3.391, 4.788, 8.462], [1.687, 1.184, 8.509], [1.664, 7.181, 10.017], [3.405, 3.6, 10.06], [-1.687, 7.216, 10.095], [-1.73, 2.384, 10.147], [1.724, 2.455, 10.12], [-3.429, 3.59, 10.15], [-0.043, 3.559, 10.182], [0.014, 8.395, 10.191], [1.618, 6.125, 11.755], [-1.892, 6.162, 11.846], [-1.734, 1.372, 11.968], [3.248, 4.51, 12.278], [-6.556, 4.768, 12.37], [-3.743, 4.763, 12.238], [1.468, 2.396, 12.262], [-0.136, 4.65, 12.418], [2.066, 7.425, 13.616], [-2.081, 3.058, 13.735], [-2.623, 7.203, 13.864], [2.11, 2.092, 14.266], [-0.922, 8.808, 14.389], [0.115, 1.676, 14.567], [-0.002, 6.302, 14.671], [-0.836, 4.394, 14.649], [2.511, 4.884, 14.834], [-4.24, 4.901, 14.905], [4.843, 5.444, 16.114], [-1.943, 5.362, 16.223], [2.693, 2.449, 16.266], [0.346, 3.832, 16.226], [2.712, 7.146, 16.253], [0.405, 8.573, 16.326], [0.346, 6.223, 17.688], [-1.858, 3.032, 17.663], [-1.863, 7.857, 17.697], [-4.124, 4.7, 17.696], [2.665, 4.726, 17.694], [0.355, 1.465, 17.64], [-1.893, 5.479, 19.132], [2.656, 7.08, 19.106], [2.632, 2.298, 19.125], [0.375, 8.648, 19.136], [0.387, 3.871, 19.096], [4.924, 5.481, 19.118], [-4.167, 4.672, 20.53], [0.36, 6.241, 20.534], [0.387, 1.488, 20.561], [-1.884, 7.888, 20.597], [-1.821, 3.088, 20.565], [2.674, 4.701, 20.549]]}, "structure_relaxed_in_r2scan": {"lattice_angstrom": [[6.769, 4.786, 0.0], [-6.769, 4.786, 0.0], [2.61, 2.494, 37.138]], "species": ["Pt", "Pt", "Pt", "Pt", "Pt", "Pt", "As", "Pt", "Pt", "Pt", "B", "Pt", "Pt", "Pt", "Pt", "Pt", "B", "Pt", "As", "Pt", "Pt", "As", "As", "B", "Pt", "As", "B", "As", "B", "B", "As", "As", "B", "B", "As", "As", "B", "As", "B", "As", "As", "B", "B", "B", "As", "B", "As", "B", "As", "B", "As", "B", "As", "B", "As", "B", "As", "B", "As", "B", "As", "B", "As", "B", "As", "B", "As", "B", "As", "B", "As", "B", "As", "B", "As", "B", "As", "B", "As", "B", "As", "B", "As", "B", "As", "B", "As", "B", "As", "B", "As", "B", "As", "B", "As", "B", "As", "B", "As", "B", "As", "B", "As", "B", "As", "As", "B", "As", "B", "As", "As", "B", "B", "B", "As", "B", "As", "B", "B", "B", "As", "As", "As", "As", "As", "As", "Pt", "Pt", "Pt", "Pt", "Pt", "Pt", "Pt", "Pt", "B", "As", "Pt", "Pt", "B", "Pt", "Pt", "Pt", "Pt", "Pt", "Pt", "Pt", "Pt", "Pt", "Pt", "Pt", "Pt", "Pt", "Pt", "Pt", "Pt", "Pt", "Pt", "Pt", "Pt", "Pt", "Pt", "Pt", "Pt", "Pt", "Pt"], "cartesian_positions_angstrom": [[2.243, 7.699, -15.234], [2.354, 3.061, -15.103], [0.193, 4.662, -15.148], [-0.019, 9.366, -15.158], [4.453, 6.112, -14.964], [-2.218, 6.136, -15.061], [-1.865, 3.766, -14.204], [0.007, 2.29, -13.691], [4.51, 3.761, -13.642], [2.111, 5.269, -13.252], [1.25, 8.503, -13.598], [-4.464, 5.542, -13.711], [-0.068, 6.935, -13.529], [-3.612, 3.229, -12.649], [2.519, 2.849, -12.065], [0.042, -0.014, -12.172], [0.741, 1.842, -11.81], [-2.054, 5.938, -11.779], [0.326, 5.266, -11.549], [4.461, 5.853, -11.648], [1.896, 6.958, -10.595], [-2.91, 3.92, -10.345], [3.72, 3.91, -10.272], [-1.652, 7.168, -10.122], [0.588, 3.204, -10.123], [0.008, 8.368, -10.106], [-1.487, 2.422, -10.12], [1.603, 1.315, -8.53], [-3.402, 4.905, -8.537], [0.016, 4.652, -8.477], [-1.644, 5.976, -8.443], [1.68, 5.904, -8.434], [0.015, 0.008, -8.42], [3.411, 4.814, -8.423], [-1.659, 1.234, -8.422], [-3.402, 3.615, -6.839], [1.691, 7.184, -6.782], [3.399, 3.56, -6.773], [1.687, 2.382, -6.756], [0.011, 8.375, -6.752], [0.005, 3.581, -6.732], [-1.662, 7.169, -6.747], [-1.69, 2.414, -6.741], [-3.388, 4.782, -5.096], [1.7, 5.982, -5.081], [0.004, 0.008, -5.069], [-1.69, 5.976, -5.067], [0.004, 4.793, -5.062], [-1.698, 1.201, -5.07], [3.389, 4.78, -5.083], [-5.071, 5.98, -5.073], [-1.692, 7.18, -3.384], [-3.384, 3.59, -3.384], [1.692, 2.393, -3.384], [0.0, 8.376, -3.384], [1.692, 7.18, -3.384], [0.0, 3.59, -3.384], [-1.692, 2.393, -3.384], [3.384, 3.59, -3.384], [-6.769, 4.786, -1.692], [-1.692, 5.983, -1.692], [3.384, 4.786, -1.692], [-5.077, 5.983, -1.692], [-3.384, 4.786, -1.692], [1.692, 5.983, -1.692], [0.0, 4.786, -1.692], [-1.692, 1.197, -1.692], [1.692, 2.393, 0.0], [0.0, 8.376, 0.0], [-1.692, 2.393, 0.0], [3.384, 3.59, 0.0], [-1.692, 7.18, 0.0], [-3.384, 3.59, 0.0], [1.692, 7.18, 0.0], [0.0, 3.59, 0.0], [3.384, 4.786, 1.692], [-5.077, 5.983, 1.692], [0.0, 4.786, 1.692], [-1.692, 1.197, 1.692], [-6.769, 4.786, 1.692], [-1.692, 5.983, 1.692], [-3.384, 4.786, 1.692], [1.692, 5.983, 1.692], [-1.692, 2.393, 3.384], [3.384, 3.59, 3.384], [1.692, 7.18, 3.384], [0.0, 3.59, 3.384], [1.692, 2.393, 3.384], [0.0, 8.376, 3.384], [-1.692, 7.18, 3.384], [-3.384, 3.59, 3.384], [-0.004, 4.789, 5.074], [-1.698, 1.199, 5.074], [-3.39, 4.79, 5.074], [1.685, 5.986, 5.066], [3.377, 4.791, 5.069], [-5.083, 5.984, 5.084], [-0.007, 0.004, 5.079], [-1.696, 5.984, 5.073], [1.677, 7.191, 6.746], [3.372, 3.59, 6.755], [-1.703, 7.19, 6.757], [-0.012, 8.387, 6.777], [-1.697, 2.402, 6.761], [-3.394, 3.594, 6.762], [-0.009, 3.588, 6.766], [1.682, 2.389, 6.791], [1.667, 5.976, 8.41], [3.382, 4.83, 8.41], [-1.71, 5.991, 8.445], [-1.703, 1.206, 8.448], [-0.033, 4.807, 8.44], [-0.012, 0.009, 8.487], [-3.404, 4.794, 8.455], [1.68, 1.194, 8.509], [1.651, 7.177, 10.052], [3.383, 3.614, 10.05], [-1.705, 7.23, 10.105], [-1.74, 2.405, 10.129], [1.696, 2.482, 10.137], [-3.436, 3.589, 10.132], [-0.051, 3.574, 10.11], [0.0, 8.41, 10.206], [1.617, 6.139, 11.819], [-1.868, 6.144, 11.846], [-1.746, 1.399, 11.96], [3.265, 4.509, 12.293], [-6.581, 4.815, 12.389], [-3.723, 4.764, 12.212], [1.586, 2.323, 12.252], [-0.118, 4.575, 12.334], [1.822, 7.589, 13.629], [-2.214, 3.011, 13.748], [-2.581, 7.073, 13.948], [2.096, 2.683, 14.401], [-0.936, 8.745, 14.358], [0.182, 1.833, 14.526], [0.141, 5.943, 14.704], [-0.722, 4.032, 14.677], [2.601, 4.7, 14.875], [-4.352, 5.046, 14.838], [4.969, 5.421, 16.072], [-1.966, 5.124, 16.058], [2.804, 2.355, 16.394], [0.421, 3.771, 16.388], [2.814, 7.118, 16.172], [0.473, 8.494, 16.233], [0.397, 6.196, 17.678], [-1.828, 2.977, 17.692], [-1.77, 7.85, 17.688], [-4.096, 4.674, 17.658], [2.736, 4.757, 17.692], [0.393, 1.409, 17.676], [-1.854, 5.463, 19.061], [2.687, 7.088, 19.088], [2.68, 2.308, 19.136], [0.416, 8.623, 19.098], [0.424, 3.852, 19.166], [4.954, 5.459, 19.128], [-4.134, 4.661, 20.492], [0.406, 6.236, 20.534], [0.405, 1.454, 20.562], [-1.847, 7.885, 20.568], [-1.815, 3.074, 20.558], [2.695, 4.696, 20.561]]}}, {"contact_face": "(100)", "contact_strains_percent": [5.2, -0.8], "area_angstrom2": 48.6, "formula": "As39B38Pt40", "electron_barrier_eV": 1.24, "hole_barrier_eV": 0.52, "interface_energy_J_per_m2": 0.14, "rough_electron_barriers_at_the_semiconductors_upper_and_lower_faces_from_the_field_in_its_middle_eV": [1.17, 1.32], "k_mesh": [4, 4, 1], "largest_force_eV_per_angstrom": 0.056, "relaxation_settled": true, "thickest_mixed_layer_angstrom": 3.9, "contact_atoms": 40, "contact_atoms_over_3.6_angstrom_from_the_semiconductors": 16, "structure_from_the_learned_potential": {"lattice_angstrom": [[3.384, 4.786, 0.0], [-6.769, 4.786, 0.0], [-3.495, -0.538, 34.916]], "species": ["B", "Pt", "Pt", "Pt", "Pt", "B", "B", "Pt", "Pt", "Pt", "Pt", "Pt", "Pt", "As", "As", "As", "As", "As", "B", "B", "As", "B", "B", "B", "As", "As", "B", "As", "B", "As", "B", "As", "B", "As", "B", "As", "B", "As", "B", "As", "B", "As", "B", "As", "B", "As", "B", "As", "B", "As", "B", "As", "B", "As", "B", "As", "B", "As", "B", "As", "B", "As", "B", "As", "B", "As", "B", "As", "B", "As", "As", "As", "B", "B", "As", "B", "B", "B", "As", "As", "B", "As", "As", "As", "B", "As", "B", "Pt", "Pt", "Pt", "Pt", "Pt", "Pt", "Pt", "Pt", "Pt", "Pt", "Pt", "Pt", "Pt", "Pt", "Pt", "Pt", "Pt", "Pt", "Pt", "Pt", "Pt", "Pt", "Pt", "Pt", "Pt", "Pt", "Pt", "Pt", "Pt", "Pt"], "cartesian_positions_angstrom": [[-3.448, 4.028, -14.504], [-1.181, 2.444, -13.484], [-4.089, 8.02, -13.304], [-1.565, 6.598, -13.295], [0.565, 4.916, -13.296], [-3.485, 6.069, -13.146], [0.727, 2.706, -12.806], [-4.281, 4.372, -12.519], [0.04, 0.655, -11.983], [-1.629, 4.407, -11.693], [-2.174, 1.644, -10.859], [-5.008, 7.121, -10.812], [-1.668, 6.932, -10.614], [0.269, 4.215, -10.304], [-3.334, 3.749, -10.204], [-3.268, 8.65, -10.216], [-5.064, 6.037, -8.525], [-1.688, 1.21, -8.452], [0.027, 0.044, -8.417], [-3.397, 4.801, -8.402], [-1.695, 5.959, -8.402], [0.021, 4.799, -8.333], [1.712, 2.407, -6.788], [-1.695, 2.426, -6.771], [-3.375, 8.389, -6.768], [-3.4, 3.582, -6.756], [-1.701, 7.187, -6.745], [0.008, 3.563, -6.746], [-3.387, 4.787, -5.07], [-1.692, 5.977, -5.068], [0.004, 0.006, -5.076], [-5.07, 5.988, -5.088], [0.002, 4.783, -5.072], [-1.694, 1.196, -5.086], [-1.692, 7.18, -3.384], [-3.384, 3.59, -3.384], [-5.077, 7.18, -3.384], [-3.384, 8.376, -3.384], [-1.692, 2.393, -3.384], [0.0, 3.59, -3.384], [-3.384, 4.786, -1.692], [-1.692, 5.983, -1.692], [-6.769, 4.786, -1.692], [-5.077, 5.983, -1.692], [0.0, 4.786, -1.692], [-1.692, 1.197, -1.692], [-1.692, 7.18, 0.0], [-3.384, 3.59, 0.0], [1.692, 2.393, 0.0], [-3.384, 8.376, 0.0], [-1.692, 2.393, 0.0], [0.0, 3.59, 0.0], [-3.384, 4.786, 1.692], [-1.692, 5.983, 1.692], [0.0, 0.0, 1.692], [-5.077, 5.983, 1.692], [0.0, 4.786, 1.692], [1.692, 5.983, 1.692], [-1.692, 7.18, 3.384], [-3.384, 3.59, 3.384], [-5.077, 7.18, 3.384], [-3.384, 8.376, 3.384], [-1.692, 2.393, 3.384], [0.0, 3.59, 3.384], [-3.381, 4.789, 5.09], [-1.686, 5.986, 5.077], [-0.011, -0.008, 5.067], [-5.087, 5.972, 5.092], [0.001, 4.787, 5.06], [-1.694, 1.198, 5.07], [-3.396, 8.339, 6.729], [-0.007, 3.594, 6.741], [-1.689, 7.211, 6.753], [-1.692, 2.402, 6.763], [-3.374, 3.596, 6.792], [1.677, 2.387, 6.8], [3.35, 4.744, 8.345], [-0.019, 4.852, 8.36], [1.699, 5.961, 8.42], [-1.692, 6.072, 8.465], [-3.349, 4.822, 8.458], [-5.11, 5.942, 8.517], [-0.204, 3.753, 10.036], [-3.366, 8.697, 10.227], [-1.265, 2.022, 10.236], [-3.409, 4.08, 10.415], [-5.27, 6.4, 10.575], [-1.654, 7.123, 10.7], [1.508, 3.416, 11.642], [-0.117, 0.959, 11.724], [-2.56, 2.298, 11.829], [-3.711, 5.955, 11.868], [-1.117, 4.794, 11.953], [-1.367, 6.89, 13.611], [-3.578, 8.347, 13.773], [-0.664, 2.781, 13.798], [0.976, 5.192, 13.771], [-3.048, 4.304, 13.897], [-5.303, 5.908, 13.979], [-0.522, 0.78, 15.762], [-5.014, 3.9, 15.736], [-2.748, 2.336, 15.72], [1.186, 3.201, 15.77], [-3.271, 6.374, 15.729], [-1.03, 4.798, 15.693], [-3.606, 8.36, 17.636], [-1.327, 6.764, 17.654], [0.885, 5.145, 17.679], [-5.294, 5.947, 17.642], [-3.028, 4.365, 17.592], [-0.77, 2.768, 17.705], [-3.309, 6.357, 19.548], [-1.05, 4.727, 19.59], [1.197, 3.218, 19.721], [-5.015, 3.99, 19.64], [-2.747, 2.354, 19.553], [-0.518, 0.732, 19.639]]}, "structure_relaxed_in_r2scan": {"lattice_angstrom": [[3.384, 4.786, 0.0], [-6.769, 4.786, 0.0], [-3.53, -0.645, 34.793]], "species": ["B", "Pt", "Pt", "Pt", "Pt", "B", "B", "Pt", "Pt", "Pt", "Pt", "Pt", "Pt", "As", "As", "As", "As", "As", "B", "B", "As", "B", "B", "B", "As", "As", "B", "As", "B", "As", "B", "As", "B", "As", "B", "As", "B", "As", "B", "As", "B", "As", "B", "As", "B", "As", "B", "As", "B", "As", "B", "As", "B", "As", "B", "As", "B", "As", "B", "As", "B", "As", "B", "As", "B", "As", "B", "As", "B", "As", "As", "As", "B", "B", "As", "B", "B", "B", "As", "As", "B", "As", "As", "As", "B", "As", "B", "Pt", "Pt", "Pt", "Pt", "Pt", "Pt", "Pt", "Pt", "Pt", "Pt", "Pt", "Pt", "Pt", "Pt", "Pt", "Pt", "Pt", "Pt", "Pt", "Pt", "Pt", "Pt", "Pt", "Pt", "Pt", "Pt", "Pt", "Pt", "Pt", "Pt"], "cartesian_positions_angstrom": [[-3.472, 4.153, -14.488], [-1.19, 2.501, -13.471], [-4.052, 7.987, -13.322], [-1.536, 6.65, -13.286], [0.613, 5.003, -13.276], [-3.442, 6.015, -13.277], [0.733, 2.82, -12.989], [-4.297, 4.406, -12.469], [-0.029, 0.652, -11.998], [-1.645, 4.468, -11.693], [-2.148, 1.694, -10.806], [-5.065, 7.097, -10.85], [-1.634, 6.968, -10.607], [0.276, 4.231, -10.333], [-3.308, 3.777, -10.177], [-3.301, 8.622, -10.246], [-5.075, 6.031, -8.54], [-1.692, 1.196, -8.435], [0.024, 0.027, -8.432], [-3.392, 4.815, -8.398], [-1.687, 5.962, -8.396], [0.018, 4.795, -8.339], [1.703, 2.392, -6.792], [-1.698, 2.415, -6.76], [-3.38, 8.378, -6.766], [-3.399, 3.587, -6.746], [-1.698, 7.18, -6.739], [0.003, 3.563, -6.74], [-3.387, 4.787, -5.065], [-1.692, 5.977, -5.065], [0.001, -0.0, -5.076], [-5.073, 5.983, -5.089], [0.0, 4.778, -5.068], [-1.695, 1.192, -5.081], [-1.692, 7.18, -3.384], [-3.384, 3.59, -3.384], [-5.077, 7.18, -3.384], [-3.384, 8.376, -3.384], [-1.692, 2.393, -3.384], [0.0, 3.59, -3.384], [-3.384, 4.786, -1.692], [-1.692, 5.983, -1.692], [-6.769, 4.786, -1.692], [-5.077, 5.983, -1.692], [0.0, 4.786, -1.692], [-1.692, 1.197, -1.692], [-1.692, 7.18, 0.0], [-3.384, 3.59, 0.0], [1.692, 2.393, 0.0], [-3.384, 8.376, 0.0], [-1.692, 2.393, 0.0], [0.0, 3.59, 0.0], [-3.384, 4.786, 1.692], [-1.692, 5.983, 1.692], [0.0, 0.0, 1.692], [-5.077, 5.983, 1.692], [0.0, 4.786, 1.692], [1.692, 5.983, 1.692], [-1.692, 7.18, 3.384], [-3.384, 3.59, 3.384], [-5.077, 7.18, 3.384], [-3.384, 8.376, 3.384], [-1.692, 2.393, 3.384], [0.0, 3.59, 3.384], [-3.374, 4.795, 5.091], [-1.678, 5.991, 5.082], [-0.006, -0.004, 5.064], [-5.079, 5.977, 5.095], [0.009, 4.79, 5.059], [-1.688, 1.204, 5.072], [-3.381, 8.351, 6.73], [0.006, 3.603, 6.742], [-1.671, 7.216, 6.76], [-1.68, 2.411, 6.761], [-3.356, 3.611, 6.796], [1.691, 2.393, 6.799], [3.365, 4.759, 8.35], [-0.007, 4.866, 8.36], [1.714, 5.97, 8.414], [-1.669, 6.089, 8.468], [-3.315, 4.832, 8.482], [-5.079, 5.941, 8.527], [-0.185, 3.753, 10.034], [-3.361, 8.713, 10.226], [-1.255, 2.024, 10.245], [-3.355, 4.105, 10.463], [-5.235, 6.384, 10.627], [-1.648, 7.144, 10.714], [1.534, 3.412, 11.633], [-0.117, 0.975, 11.701], [-2.585, 2.248, 11.822], [-3.661, 5.991, 11.925], [-1.142, 4.788, 11.921], [-1.407, 6.866, 13.615], [-3.626, 8.321, 13.815], [-0.7, 2.735, 13.777], [0.923, 5.167, 13.795], [-3.065, 4.24, 13.902], [-5.355, 5.861, 13.965], [-0.568, 0.728, 15.736], [-5.031, 3.879, 15.714], [-2.766, 2.324, 15.694], [1.143, 3.141, 15.704], [-3.305, 6.341, 15.699], [-1.062, 4.802, 15.63], [-3.642, 8.308, 17.541], [-1.346, 6.762, 17.61], [0.838, 5.119, 17.569], [-5.312, 5.913, 17.559], [-3.021, 4.352, 17.511], [-0.774, 2.756, 17.586], [-3.348, 6.361, 19.453], [-1.082, 4.7, 19.464], [1.156, 3.205, 19.644], [-5.043, 3.98, 19.571], [-2.758, 2.334, 19.46], [-0.522, 0.705, 19.436]]}}, {"contact_face": "(311)", "contact_strains_percent": [3.6, -2.8], "area_angstrom2": 64.8, "formula": "As47B46Pt55", "electron_barrier_eV": 1.41, "hole_barrier_eV": 0.35, "interface_energy_J_per_m2": -0.02, "k_mesh": [4, 4, 1], "largest_force_eV_per_angstrom": 0.109, "relaxation_settled": true, "thickest_mixed_layer_angstrom": 2.1, "contact_atoms": 55, "contact_atoms_over_3.6_angstrom_from_the_semiconductors": 27, "structure_from_the_learned_potential": {"lattice_angstrom": [[6.769, 4.786, 0.0], [-6.769, 4.786, 0.0], [-2.073, 1.478, 33.185]], "species": ["Pt", "Pt", "Pt", "Pt", "Pt", "Pt", "Pt", "Pt", "Pt", "Pt", "Pt", "Pt", "Pt", "Pt", "Pt", "Pt", "B", "B", "As", "B", "B", "As", "As", "As", "As", "As", "B", "As", "As", "B", "B", "B", "B", "As", "B", "As", "B", "As", "B", "As", "B", "As", "B", "As", "B", "As", "B", "As", "B", "As", "B", "As", "B", "As", "B", "As", "B", "As", "B", "As", "B", "As", "B", "As", "B", "As", "B", "As", "B", "As", "B", "As", "B", "As", "B", "As", "B", "As", "B", "As", "B", "As", "B", "As", "B", "As", "B", "As", "B", "As", "B", "As", "As", "As", "B", "B", "B", "B", "B", "As", "As", "As", "B", "As", "B", "As", "As", "As", "Pt", "Pt", "Pt", "Pt", "Pt", "Pt", "Pt", "Pt", "Pt", "B", "Pt", "Pt", "Pt", "Pt", "Pt", "Pt", "Pt", "Pt", "Pt", "Pt", "Pt", "Pt", "Pt", "Pt", "Pt", "Pt", "Pt", "Pt", "Pt", "Pt", "Pt", "Pt", "Pt", "Pt", "Pt", "Pt", "Pt", "Pt", "Pt", "Pt"], "cartesian_positions_angstrom": [[-0.985, 7.603, -12.675], [-2.396, 2.821, -12.678], [3.044, 2.868, -12.701], [0.338, 2.873, -12.694], [1.694, 7.608, -12.62], [5.673, 5.412, -11.611], [-2.288, 5.413, -11.608], [-5.076, 5.524, -11.602], [1.705, 5.11, -11.627], [-2.342, 7.81, -10.254], [-1.042, 3.019, -10.25], [0.308, 8.39, -10.223], [-3.691, 3.606, -10.222], [1.693, 2.946, -9.994], [-0.155, 5.623, -9.882], [3.553, 5.63, -9.878], [0.224, 3.912, -8.837], [3.16, 3.916, -8.839], [1.696, 6.784, -8.831], [-3.421, 4.765, -8.487], [0.045, 9.548, -8.486], [-1.951, 6.2, -8.493], [-1.424, 1.412, -8.484], [-5.073, 5.974, -8.332], [0.059, 3.562, -6.773], [3.33, 3.561, -6.774], [1.695, 7.287, -6.79], [-3.342, 3.632, -6.76], [-0.037, 8.417, -6.759], [-1.716, 7.208, -6.721], [-1.663, 2.423, -6.717], [1.694, 2.324, -6.616], [-3.37, 4.788, -5.05], [1.694, 6.012, -5.135], [-0.013, 0.002, -5.05], [-1.687, 5.985, -5.072], [0.017, 4.814, -5.109], [-1.695, 1.198, -5.071], [3.371, 4.812, -5.109], [-5.075, 5.938, -5.003], [-1.692, 7.18, -3.384], [-3.384, 3.59, -3.384], [1.692, 2.393, -3.384], [0.0, 8.376, -3.384], [1.692, 7.18, -3.384], [0.0, 3.59, -3.384], [-1.692, 2.393, -3.384], [3.384, 3.59, -3.384], [-6.769, 4.786, -1.692], [-1.692, 5.983, -1.692], [3.384, 4.786, -1.692], [-5.077, 5.983, -1.692], [-3.384, 4.786, -1.692], [1.692, 5.983, -1.692], [0.0, 4.786, -1.692], [-1.692, 1.197, -1.692], [1.692, 2.393, 0.0], [0.0, 8.376, 0.0], [-1.692, 2.393, 0.0], [3.384, 3.59, 0.0], [-1.692, 7.18, 0.0], [-3.384, 3.59, 0.0], [1.692, 7.18, 0.0], [0.0, 3.59, 0.0], [3.384, 4.786, 1.692], [-5.077, 5.983, 1.692], [0.0, 4.786, 1.692], [-1.692, 1.197, 1.692], [-6.769, 4.786, 1.692], [-1.692, 5.983, 1.692], [-3.384, 4.786, 1.692], [1.692, 5.983, 1.692], [-1.692, 2.393, 3.384], [3.384, 3.59, 3.384], [1.692, 7.18, 3.384], [0.0, 3.59, 3.384], [1.692, 2.393, 3.384], [0.0, 8.376, 3.384], [-1.692, 7.18, 3.384], [-3.384, 3.59, 3.384], [-0.002, 4.782, 5.074], [-1.697, 1.193, 5.087], [-3.38, 4.785, 5.074], [1.691, 5.986, 5.079], [3.376, 4.786, 5.071], [-5.078, 5.978, 5.081], [-0.002, -0.003, 5.077], [-1.692, 5.984, 5.074], [-1.69, 7.204, 6.742], [3.372, 3.583, 6.752], [1.691, 7.195, 6.762], [-0.008, 3.569, 6.759], [0.002, 8.379, 6.766], [-3.377, 3.591, 6.77], [1.685, 2.391, 6.777], [-1.699, 2.381, 6.8], [-0.01, 4.835, 8.355], [-3.369, 4.856, 8.401], [3.362, 4.789, 8.41], [-1.667, 6.041, 8.442], [1.681, 6.011, 8.463], [1.654, 1.173, 8.464], [0.01, 9.502, 8.486], [5.09, 5.926, 8.494], [0.03, 8.639, 9.949], [-3.4, 3.775, 10.14], [3.396, 3.685, 10.152], [-0.037, 3.893, 10.173], [-1.371, 7.222, 10.548], [1.457, 7.194, 10.582], [1.556, 2.199, 10.667], [-1.682, 2.175, 10.698], [6.456, 4.854, 11.756], [-1.709, 4.77, 11.952], [-4.426, 4.803, 12.06], [3.653, 5.044, 12.05], [0.95, 4.974, 12.087], [-3.02, 6.252, 12.624], [-0.367, 2.618, 13.212], [-1.686, 7.66, 13.25], [2.305, 2.803, 13.256], [0.972, 7.51, 13.271], [-3.074, 2.675, 13.308], [-3.096, 5.38, 14.559], [-5.814, 5.363, 14.434], [-0.398, 5.411, 14.461], [2.32, 5.409, 14.486], [5.042, 5.402, 14.464], [-1.725, 3.27, 15.672], [-4.447, 3.281, 15.701], [0.958, 3.266, 15.65], [3.665, 3.325, 15.706], [-0.388, 8.093, 15.695], [-0.387, 1.144, 16.888], [3.69, 5.941, 16.894], [-4.472, 5.952, 16.877], [-1.758, 5.958, 16.832], [0.992, 5.926, 16.83], [0.974, 8.611, 18.104], [5.033, 3.826, 18.112], [-3.094, 3.825, 18.09], [-0.391, 3.769, 18.048], [2.32, 3.813, 18.096], [2.257, 6.483, 19.286], [-0.38, 6.409, 19.055], [-1.768, 1.647, 19.258], [1.0, 1.645, 19.253], [-3.021, 6.486, 19.288]]}, "structure_relaxed_in_r2scan": {"lattice_angstrom": [[6.769, 4.786, 0.0], [-6.769, 4.786, 0.0], [-2.091, 1.669, 33.127]], "species": ["Pt", "Pt", "Pt", "Pt", "Pt", "Pt", "Pt", "Pt", "Pt", "Pt", "Pt", "Pt", "Pt", "Pt", "Pt", "Pt", "B", "B", "As", "B", "B", "As", "As", "As", "As", "As", "B", "As", "As", "B", "B", "B", "B", "As", "B", "As", "B", "As", "B", "As", "B", "As", "B", "As", "B", "As", "B", "As", "B", "As", "B", "As", "B", "As", "B", "As", "B", "As", "B", "As", "B", "As", "B", "As", "B", "As", "B", "As", "B", "As", "B", "As", "B", "As", "B", "As", "B", "As", "B", "As", "B", "As", "B", "As", "B", "As", "B", "As", "B", "As", "B", "As", "As", "As", "B", "B", "B", "B", "B", "As", "As", "As", "B", "As", "B", "As", "As", "As", "Pt", "Pt", "Pt", "Pt", "Pt", "Pt", "Pt", "Pt", "Pt", "B", "Pt", "Pt", "Pt", "Pt", "Pt", "Pt", "Pt", "Pt", "Pt", "Pt", "Pt", "Pt", "Pt", "Pt", "Pt", "Pt", "Pt", "Pt", "Pt", "Pt", "Pt", "Pt", "Pt", "Pt", "Pt", "Pt", "Pt", "Pt", "Pt", "Pt"], "cartesian_positions_angstrom": [[-0.98, 7.575, -12.673], [-2.403, 2.797, -12.67], [3.048, 2.781, -12.733], [0.329, 2.785, -12.721], [1.696, 7.558, -12.591], [5.676, 5.413, -11.621], [-2.3, 5.424, -11.612], [-5.078, 5.487, -11.617], [1.7, 5.045, -11.593], [-2.354, 7.828, -10.253], [-1.026, 3.034, -10.257], [0.299, 8.408, -10.206], [-3.685, 3.624, -10.203], [1.694, 2.9, -9.982], [-0.177, 5.646, -9.926], [3.571, 5.653, -9.922], [0.24, 3.941, -8.867], [3.145, 3.946, -8.867], [1.694, 6.758, -8.839], [-3.418, 4.773, -8.461], [0.04, 9.56, -8.463], [-1.956, 6.198, -8.488], [-1.422, 1.413, -8.483], [-5.073, 5.961, -8.299], [0.056, 3.569, -6.779], [3.331, 3.57, -6.78], [1.693, 7.265, -6.798], [-3.352, 3.626, -6.746], [-0.03, 8.414, -6.747], [-1.713, 7.211, -6.726], [-1.668, 2.424, -6.723], [1.694, 2.342, -6.617], [-3.372, 4.792, -5.046], [1.693, 6.005, -5.13], [-0.011, 0.005, -5.046], [-1.69, 5.986, -5.072], [0.012, 4.812, -5.104], [-1.694, 1.199, -5.071], [3.374, 4.812, -5.104], [-5.076, 5.947, -5.004], [-1.692, 7.18, -3.384], [-3.384, 3.59, -3.384], [1.692, 2.393, -3.384], [0.0, 8.376, -3.384], [1.692, 7.18, -3.384], [0.0, 3.59, -3.384], [-1.692, 2.393, -3.384], [3.384, 3.59, -3.384], [-6.769, 4.786, -1.692], [-1.692, 5.983, -1.692], [3.384, 4.786, -1.692], [-5.077, 5.983, -1.692], [-3.384, 4.786, -1.692], [1.692, 5.983, -1.692], [0.0, 4.786, -1.692], [-1.692, 1.197, -1.692], [1.692, 2.393, 0.0], [0.0, 8.376, 0.0], [-1.692, 2.393, 0.0], [3.384, 3.59, 0.0], [-1.692, 7.18, 0.0], [-3.384, 3.59, 0.0], [1.692, 7.18, 0.0], [0.0, 3.59, 0.0], [3.384, 4.786, 1.692], [-5.077, 5.983, 1.692], [0.0, 4.786, 1.692], [-1.692, 1.197, 1.692], [-6.769, 4.786, 1.692], [-1.692, 5.983, 1.692], [-3.384, 4.786, 1.692], [1.692, 5.983, 1.692], [-1.692, 2.393, 3.384], [3.384, 3.59, 3.384], [1.692, 7.18, 3.384], [0.0, 3.59, 3.384], [1.692, 2.393, 3.384], [0.0, 8.376, 3.384], [-1.692, 7.18, 3.384], [-3.384, 3.59, 3.384], [0.0, 4.784, 5.076], [-1.689, 1.194, 5.086], [-3.38, 4.786, 5.073], [1.696, 5.98, 5.075], [3.385, 4.789, 5.066], [-5.076, 5.979, 5.079], [0.003, -0.001, 5.073], [-1.692, 5.981, 5.073], [-1.686, 7.2, 6.748], [3.378, 3.588, 6.745], [1.697, 7.189, 6.76], [0.0, 3.571, 6.761], [0.008, 8.376, 6.754], [-3.371, 3.587, 6.763], [1.694, 2.389, 6.781], [-1.689, 2.38, 6.802], [-0.002, 4.833, 8.38], [-3.358, 4.848, 8.407], [3.374, 4.806, 8.407], [-1.666, 6.038, 8.443], [1.688, 6.012, 8.457], [1.672, 1.168, 8.455], [0.021, 9.5, 8.488], [5.105, 5.929, 8.484], [0.026, 8.608, 9.936], [-3.378, 3.769, 10.143], [3.408, 3.735, 10.154], [-0.007, 3.864, 10.184], [-1.403, 7.212, 10.557], [1.488, 7.174, 10.591], [1.627, 2.194, 10.666], [-1.651, 2.16, 10.722], [6.439, 4.788, 11.775], [-1.75, 4.762, 11.958], [-4.456, 4.763, 12.071], [3.669, 5.036, 12.096], [0.914, 4.967, 12.101], [-3.071, 6.257, 12.61], [-0.388, 2.601, 13.232], [-1.708, 7.628, 13.267], [2.29, 2.816, 13.265], [0.954, 7.489, 13.273], [-3.095, 2.672, 13.327], [-3.099, 5.357, 14.54], [-5.823, 5.313, 14.43], [-0.407, 5.375, 14.485], [2.3, 5.386, 14.501], [5.035, 5.367, 14.488], [-1.734, 3.226, 15.68], [-4.454, 3.25, 15.698], [0.95, 3.222, 15.652], [3.664, 3.291, 15.704], [-0.387, 8.045, 15.7], [-0.384, 1.118, 16.844], [3.68, 5.929, 16.881], [-4.469, 5.941, 16.863], [-1.768, 5.96, 16.831], [0.974, 5.924, 16.824], [0.959, 8.646, 18.089], [5.035, 3.863, 18.093], [-3.118, 3.862, 18.065], [-0.404, 3.806, 18.013], [2.319, 3.848, 18.058], [2.259, 6.555, 19.237], [-0.399, 6.472, 19.049], [-1.765, 1.729, 19.204], [0.972, 1.723, 19.198], [-3.054, 6.57, 19.254]]}}, {"contact_face": "(110)", "contact_strains_percent": [5.2, 5.2], "area_angstrom2": 48.6, "formula": "As40B40Pt39", "electron_barrier_eV": 1.34, "hole_barrier_eV": 0.42, "interface_energy_J_per_m2": -0.38, "k_mesh": [4, 4, 1], "largest_force_eV_per_angstrom": 0.085, "relaxation_settled": true, "thickest_mixed_layer_angstrom": 4.7, "contact_atoms": 39, "contact_atoms_over_3.6_angstrom_from_the_semiconductors": 6, "structure_from_the_learned_potential": {"lattice_angstrom": [[3.384, 4.786, 0.0], [-6.769, 4.786, 0.0], [-1.57, 2.259, 35.67]], "species": ["Pt", "Pt", "Pt", "Pt", "B", "B", "As", "Pt", "Pt", "Pt", "Pt", "Pt", "Pt", "Pt", "Pt", "As", "As", "B", "As", "As", "B", "As", "As", "B", "B", "As", "B", "As", "B", "B", "As", "B", "As", "B", "As", "B", "As", "B", "As", "B", "As", "B", "As", "B", "As", "B", "As", "B", "As", "B", "As", "B", "As", "B", "As", "B", "As", "B", "As", "B", "As", "B", "As", "B", "As", "B", "As", "B", "As", "B", "As", "B", "As", "As", "B", "As", "B", "As", "B", "B", "B", "As", "B", "As", "As", "As", "As", "As", "B", "Pt", "Pt", "Pt", "Pt", "Pt", "Pt", "Pt", "Pt", "B", "B", "Pt", "Pt", "Pt", "Pt", "Pt", "Pt", "Pt", "B", "Pt", "Pt", "Pt", "Pt", "Pt", "Pt", "Pt", "Pt", "Pt", "Pt", "Pt", "Pt"], "cartesian_positions_angstrom": [[-5.922, 4.771, -14.691], [-1.0, 4.704, -14.778], [-4.091, 6.968, -14.66], [-2.455, 2.022, -14.553], [-2.739, 5.613, -13.907], [0.94, 4.773, -14.03], [-0.261, 1.857, -13.496], [-1.71, 7.41, -13.29], [-2.686, 3.894, -12.709], [1.448, 3.383, -12.646], [-6.539, 4.77, -12.066], [-0.215, 5.389, -12.093], [-4.123, 5.943, -11.698], [-1.754, 2.149, -10.739], [-1.777, 7.049, -10.649], [-3.454, 3.902, -10.349], [0.063, 3.691, -10.296], [-5.009, 7.171, -10.189], [-3.509, 8.527, -9.988], [1.687, 5.983, -8.473], [0.014, 4.771, -8.469], [-1.673, 5.972, -8.481], [-5.081, 6.022, -8.449], [-3.38, 4.821, -8.439], [0.012, 0.066, -8.324], [-3.39, 3.586, -6.79], [-1.701, 2.41, -6.785], [0.001, 3.583, -6.783], [-1.688, 7.177, -6.776], [1.7, 2.407, -6.748], [-3.374, 8.379, -6.718], [-3.384, 4.784, -5.085], [-1.689, 5.981, -5.083], [0.005, 0.007, -5.052], [-5.072, 5.986, -5.07], [-0.001, 4.783, -5.085], [-1.694, 1.2, -5.087], [-1.692, 7.18, -3.384], [-3.384, 3.59, -3.384], [-5.077, 7.18, -3.384], [-3.384, 8.376, -3.384], [-1.692, 2.393, -3.384], [0.0, 3.59, -3.384], [-3.384, 4.786, -1.692], [-1.692, 5.983, -1.692], [-6.769, 4.786, -1.692], [-5.077, 5.983, -1.692], [0.0, 4.786, -1.692], [-1.692, 1.197, -1.692], [-1.692, 7.18, 0.0], [-3.384, 3.59, 0.0], [1.692, 2.393, 0.0], [-3.384, 8.376, 0.0], [-1.692, 2.393, 0.0], [0.0, 3.59, 0.0], [-3.384, 4.786, 1.692], [-1.692, 5.983, 1.692], [0.0, 0.0, 1.692], [-5.077, 5.983, 1.692], [0.0, 4.786, 1.692], [1.692, 5.983, 1.692], [-1.692, 7.18, 3.384], [-3.384, 3.59, 3.384], [-5.077, 7.18, 3.384], [-3.384, 8.376, 3.384], [-1.692, 2.393, 3.384], [0.0, 3.59, 3.384], [-3.389, 4.787, 5.071], [-1.694, 5.979, 5.071], [-0.005, -0.003, 5.073], [-5.081, 5.983, 5.096], [0.002, 4.784, 5.08], [-1.692, 1.197, 5.07], [-3.388, 3.579, 6.748], [-1.697, 2.408, 6.746], [-3.387, 8.364, 6.755], [-1.693, 7.189, 6.746], [-0.004, 3.585, 6.778], [1.689, 2.406, 6.806], [-0.024, 0.03, 8.369], [-3.386, 4.795, 8.383], [-1.698, 1.226, 8.427], [0.004, 4.826, 8.41], [-1.706, 6.002, 8.433], [-5.074, 5.972, 8.512], [-3.381, 3.894, 10.234], [-3.338, 8.759, 10.233], [-0.104, 3.985, 10.31], [-5.078, 6.353, 10.589], [-1.699, 2.258, 10.642], [-1.731, 7.068, 10.633], [1.726, 3.292, 11.744], [-3.628, 5.604, 11.98], [0.272, 0.871, 11.894], [-0.06, 5.503, 12.131], [-1.688, 2.513, 13.258], [-1.656, 7.692, 13.177], [-3.313, 3.909, 13.292], [1.293, 5.285, 13.745], [-1.824, 5.072, 14.136], [3.108, 4.419, 14.238], [1.603, 1.964, 14.21], [-0.776, 2.023, 15.696], [-4.275, 4.414, 15.443], [0.663, 4.43, 15.476], [-2.718, 7.04, 15.633], [-2.401, 3.35, 15.421], [3.401, 4.488, 16.99], [-0.025, 6.875, 16.794], [1.696, 2.094, 16.985], [-1.644, 4.563, 16.967], [-2.473, 6.887, 18.259], [0.887, 4.565, 18.261], [-4.169, 4.526, 18.294], [-0.753, 2.096, 18.342], [-1.579, 4.536, 19.681], [1.752, 2.077, 19.725], [0.111, 6.838, 19.669], [3.545, 4.586, 19.631]]}, "structure_relaxed_in_r2scan": {"lattice_angstrom": [[3.384, 4.786, 0.0], [-6.769, 4.786, 0.0], [-1.876, 2.565, 35.665]], "species": ["Pt", "Pt", "Pt", "Pt", "B", "B", "As", "Pt", "Pt", "Pt", "Pt", "Pt", "Pt", "Pt", "Pt", "As", "As", "B", "As", "As", "B", "As", "As", "B", "B", "As", "B", "As", "B", "B", "As", "B", "As", "B", "As", "B", "As", "B", "As", "B", "As", "B", "As", "B", "As", "B", "As", "B", "As", "B", "As", "B", "As", "B", "As", "B", "As", "B", "As", "B", "As", "B", "As", "B", "As", "B", "As", "B", "As", "B", "As", "B", "As", "As", "B", "As", "B", "As", "B", "B", "B", "As", "B", "As", "As", "As", "As", "As", "B", "Pt", "Pt", "Pt", "Pt", "Pt", "Pt", "Pt", "Pt", "B", "B", "Pt", "Pt", "Pt", "Pt", "Pt", "Pt", "Pt", "B", "Pt", "Pt", "Pt", "Pt", "Pt", "Pt", "Pt", "Pt", "Pt", "Pt", "Pt", "Pt"], "cartesian_positions_angstrom": [[-5.677, 4.55, -14.744], [-0.633, 4.235, -14.652], [-3.914, 6.791, -14.701], [-2.242, 1.824, -14.546], [-2.344, 5.509, -14.308], [1.367, 4.581, -14.39], [-0.048, 1.585, -13.595], [-1.533, 7.196, -13.333], [-2.688, 3.905, -12.845], [1.422, 3.328, -12.808], [-6.423, 4.494, -12.152], [-0.18, 5.314, -11.995], [-4.159, 5.996, -11.708], [-1.906, 2.274, -10.687], [-1.793, 7.081, -10.663], [-3.531, 4.027, -10.386], [0.017, 3.66, -10.239], [-5.066, 7.162, -10.154], [-3.576, 8.522, -9.987], [1.64, 6.002, -8.48], [-0.026, 4.776, -8.449], [-1.708, 5.996, -8.473], [-5.117, 6.031, -8.418], [-3.421, 4.839, -8.447], [-0.031, 0.082, -8.336], [-3.411, 3.6, -6.786], [-1.725, 2.417, -6.782], [-0.028, 3.594, -6.758], [-1.709, 7.19, -6.774], [1.669, 2.418, -6.731], [-3.401, 8.391, -6.722], [-3.397, 4.791, -5.08], [-1.702, 5.988, -5.081], [-0.01, 0.01, -5.052], [-5.086, 5.989, -5.064], [-0.016, 4.79, -5.072], [-1.707, 1.202, -5.087], [-1.692, 7.18, -3.384], [-3.384, 3.59, -3.384], [-5.077, 7.18, -3.384], [-3.384, 8.376, -3.384], [-1.692, 2.393, -3.384], [0.0, 3.59, -3.384], [-3.384, 4.786, -1.692], [-1.692, 5.983, -1.692], [-6.769, 4.786, -1.692], [-5.077, 5.983, -1.692], [0.0, 4.786, -1.692], [-1.692, 1.197, -1.692], [-1.692, 7.18, 0.0], [-3.384, 3.59, 0.0], [1.692, 2.393, 0.0], [-3.384, 8.376, 0.0], [-1.692, 2.393, 0.0], [0.0, 3.59, 0.0], [-3.384, 4.786, 1.692], [-1.692, 5.983, 1.692], [0.0, 0.0, 1.692], [-5.077, 5.983, 1.692], [0.0, 4.786, 1.692], [1.692, 5.983, 1.692], [-1.692, 7.18, 3.384], [-3.384, 3.59, 3.384], [-5.077, 7.18, 3.384], [-3.384, 8.376, 3.384], [-1.692, 2.393, 3.384], [0.0, 3.59, 3.384], [-3.387, 4.788, 5.067], [-1.692, 5.98, 5.068], [-0.004, -0.002, 5.072], [-5.079, 5.983, 5.096], [0.006, 4.788, 5.073], [-1.688, 1.199, 5.07], [-3.385, 3.584, 6.738], [-1.688, 2.417, 6.74], [-3.386, 8.368, 6.755], [-1.691, 7.185, 6.744], [0.005, 3.599, 6.769], [1.689, 2.408, 6.802], [-0.032, 0.038, 8.376], [-3.382, 4.786, 8.392], [-1.685, 1.259, 8.428], [0.018, 4.843, 8.416], [-1.706, 6.01, 8.432], [-5.07, 5.961, 8.521], [-3.377, 3.867, 10.228], [-3.38, 8.754, 10.24], [-0.089, 4.029, 10.31], [-5.058, 6.328, 10.63], [-1.666, 2.278, 10.654], [-1.756, 7.062, 10.636], [1.715, 3.256, 11.769], [-3.624, 5.539, 11.986], [0.256, 0.86, 11.892], [-0.023, 5.554, 12.117], [-1.664, 2.494, 13.27], [-1.657, 7.68, 13.156], [-3.311, 3.878, 13.437], [1.32, 5.268, 13.757], [-1.761, 5.077, 14.121], [3.124, 4.422, 14.262], [1.603, 1.921, 14.23], [-0.801, 1.954, 15.703], [-4.271, 4.358, 15.408], [0.652, 4.343, 15.417], [-2.798, 6.998, 15.6], [-2.424, 3.26, 15.354], [3.409, 4.416, 17.032], [-0.072, 6.751, 16.646], [1.735, 2.064, 17.02], [-1.677, 4.434, 16.914], [-2.414, 6.844, 18.238], [0.857, 4.517, 18.183], [-4.189, 4.504, 18.256], [-0.617, 1.965, 18.335], [-1.58, 4.589, 19.601], [1.793, 2.084, 19.765], [0.217, 6.934, 19.435], [3.553, 4.492, 19.671]]}}], "notes_on_the_results": {"notes": ["in cell 1 the two interfaces together are rich in the semiconductor's anions, as the search could choose among a face's endings and add atoms; a real contact with fewer to draw on could have another barrier", "at hole barriers under 0.23 eV the Fermi level is inside r²SCAN's own valence band, whose holes may hold the barrier up", "in all of its cells the two crystals have mixed, so the interface isn't abrupt: the barrier there is that of the mixed layer found, and not of the contact's own crystal and face, and the interface energy includes the heat of that reaction, as far as this thin cell and short search let it go"]}, "run_times": ["structure search with the learned potential PET-MAD, 6 runs (117 to 167 atoms): 485 to 856 s each on 16 vCPUs (AMD EPYC, Intel Xeon).", "r²SCAN relaxation in our DFT code, 4 runs (117 to 165 atoms): 119 to 453 s each on 16 vCPUs (AMD EPYC, Intel Xeon).", "r²SCAN single point in our DFT code (165 atoms): 1,531 s on 16 vCPUs (AMD EPYC).", "r²SCAN single point in our DFT code, 3 runs (117 to 148 atoms): 110 to 183 s each on 16 vCPUs (AMD EPYC)."]}